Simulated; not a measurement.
{"formula": "SnMo(PO4)2", "space_group": "C2/m", "property": "electric field gradients and quadrupole couplings", "method": {"name": "r²SCAN+U (U = 2.7 eV on Mo)", "program": "dft", "known_error": "In our tests on 74 crystals, none a known magnet or with a U, 83 quadrupole couplings lay typically 10% from the measured ones, but small ones can be far off, and in four salts with nearly degenerate d orbitals Fe's Mössbauer splittings were mostly 1.6 to 3 times too large."}, "notes": ["The gradients are for atoms at rest. Vzz is the tensor's principal value of largest size. A coupling is the size of eQVzz/h, for the isotope's tabulated quadrupole moment Q (Stone, IAEA, INDC(NDS)-0833, 2021). A site's number counts its element's sites in the structure's order.", "Spin–orbit coupling is left out, which can move the gradients at and beside Sn. In our tests it moved some heavy elements' by next to nothing, and Bi's in Bi₂Se₃ by over half.", "The gradients are those of the magnetic state, whose order, uneven filling of the orbitals or slight distortion can give a site a gradient or an asymmetry that the structure's symmetry forbids. Where it makes a site's atoms differ, the largest is given. An NQR line leaves out the hyperfine field of that order, which would split it.", "The remaining notes are on the crystal's structure and ground state.", "The gap in r²SCAN+U may be too narrow, but a U on Mo or W can also open a gap in a crystal that is really a metal.", "r²SCAN+U can choose the wrong magnetic order, or give one to a crystal that really has none."], "caution": "The crystal's structure or ground state is in some doubt; see the notes after the results.", "values": {"sites": {"Sn": {"Vzz_1e21_V_per_m2": -8.49, "asymmetry": 0.63}, "Mo": {"Vzz_1e21_V_per_m2": 14.8, "asymmetry": 0.69, "isotope": "95Mo", "quadrupole_coupling_size_MHz": 7.87, "highest_NQR_line_MHz": 2.19}, "P": {"Vzz_1e21_V_per_m2": -3.02, "asymmetry": 0.32}, "O1": {"Vzz_1e21_V_per_m2": 9.27, "asymmetry": 0.18, "Vzz_axis": "towards a neighbouring P", "isotope": "17O", "quadrupole_coupling_size_MHz": 5.74, "highest_NQR_line_MHz": 1.71}, "O2": {"Vzz_1e21_V_per_m2": 8.06, "asymmetry": 0.34, "Vzz_axis": "towards a neighbouring P", "isotope": "17O", "quadrupole_coupling_size_MHz": 4.99, "highest_NQR_line_MHz": 1.46}, "O3": {"Vzz_1e21_V_per_m2": 9.37, "asymmetry": 0.46, "Vzz_axis": "towards a neighbouring P", "isotope": "17O", "quadrupole_coupling_size_MHz": 5.8, "highest_NQR_line_MHz": 1.68}}}, "structure": {"cell": {"a": 8.051, "b": 5.332, "c": 7.435, "beta": 92.46}, "sites": [["Sn", "2a", 0, 0, 0], ["Mo", "2c", 0, 0, 0.5], ["P", "4i", 0.3646, 0, 0.7215], ["O", "4i", 0.2396, 0, 0.5574], ["O", "4i", 0.2905, 0, 0.9039], ["O", "8j", 0.0264, 0.2616, 0.2984]], "relaxed_in": "r²SCAN+U (U = 2.7 eV on Mo)", "starting_structure": "a calculated one from the Alexandria database"}, "ground_state": {"method": "r²SCAN+U", "program": "dft", "energy_above_hull_meV_per_atom": 92, "magnetic_order": "antiferromagnetic"}, "notes_on_the_results": {"notes": ["By Löwdin's projections, O1's p orbital along the axis of Vzz holds 1.54 electrons, and the two across it 1.76 each on average; O2's p orbital along the axis of Vzz holds 1.55 electrons, and the two across it 1.76 each on average; O3's p orbital along the axis of Vzz holds 1.54 electrons, and the two across it 1.77 each on average. These counts move charge from anions to cations, so they compare only between sites with like neighbours, and to about 0.03 electron. In our tests such counts followed large changes of a gradient, but not always those of about 10%.", "The remaining notes are on the crystal's structure and ground state.", "The electrons with a U may settle in several states, and this is the lowest that a search found in this cell."]}, "run_times": {"this_property": ["r²SCAN+U single point with electric field gradients (24 atoms, 128 k-points, spin-polarised): 29 s on 16 vCPUs (AMD EPYC).", "r²SCAN+U single point (24 atoms, 128 k-points, spin-polarised): 42 s on 16 vCPUs (AMD EPYC).", "Together these used 19 vCPU-minutes."]}}